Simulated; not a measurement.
{"formula": "CdZnSe2", "space_group": "I-42d", "property": "point defect", "of": {"defect": "Se vacancy"}, "method": {"name": "HSE06 supercell at one k-point, with the atoms held where r²SCAN+rVV10 left them after a search in PBEsol, and corrected for its size", "program": "VASP 6.6.1, with our DFT code for the band gap and the permittivities, and pydefect 0.10.1 for the correction", "known_error": "Seven anion vacancies' levels were 0.5 eV from measured ones on average."}, "notes": ["Charges from +2 to 0 were calculated, in a supercell of 48 atoms whose images lie 11.0 Å apart. There, at one mean-value k-point, away from Γ, VASP relaxed seven defect structures with PBEsol, and then, with r²SCAN+rVV10, the best at each charge that the defect held. A relaxation stops, often at its first step in the second functional, once it is predicted to gain under 4 meV more in the first or 8 meV in the second, and that gain is counted. One that runs out of steps may have up to 50 meV left. The size correction (after Kumagai and Oba) uses a static permittivity of 9.7.", "The remaining notes are on the crystal's structure and ground state.", "The gap in r²SCAN+rVV10 is typically 20 to 30% too narrow, by our tests."], "caution": "Some of these results are doubtful; see the notes after them.", "structure": {"cell": {"a": 5.895, "c": 11.604}, "sites": [["Cd", "4a", 0, 0, 0], ["Zn", "4b", 0, 0, 0.5], ["Se", "8d", 0.278, 0.25, 0.125]], "relaxed_in": "r²SCAN+rVV10", "starting_structure": "a calculated one from the Alexandria database"}, "values": {"host_band_gap_eV": 1.9, "stable_charges": [2, 0], "further_charges_may_be_stable": true, "transition_levels": [{"charges": "+2/0", "above_valence_band_eV": 1.12, "below_conduction_band_eV": 0.78}]}, "ground_state": {"method": "r²SCAN+rVV10", "program": "our DFT code", "energy_above_hull_meV_per_atom": 4, "magnetic_order": "none"}, "notes_on_the_results": {"notes": ["VASP then ran HSE06 on three of the defect's structures and on the perfect cell, with the atoms held. Those are the states that were stable in r²SCAN or might become so, and the hybrid hasn't tested any other charge. The valence-band top is the perfect cell's highest level, moved by r²SCAN's step from its k-point to the true top, and the gap of 1.9 eV is HSE06's by our DFT code.", "As the Fermi level rises through the gap, the defect's charge goes from +2 to 0. (+2/0) lies 1.12 eV above the valence-band top and 0.78 eV below the conduction-band bottom. It takes more than one electron at once (negative U), and there the charge +1 lies 0.39 eV higher. No negative state was found to be stable in the gap.", "Counting from the valence-band top, the study from r²SCAN+rVV10's energies, in the same gap, has (+2/0) at 0.92 eV.", "At a charge of +2, its 2 nearest Zn (at first 2.45 Å away) move about 0.6 Å outwards, and its 2 nearest Cd (at first 2.64 Å away) move about 0.55 Å outwards. At a charge of 0, its 2 nearest Zn (at first 2.45 Å away) move about 0.4 Å outwards, and its 2 nearest Cd (at first 2.64 Å away) move about 0.75 Å inwards.", "No run was made at a negative charge, since the search stops where PBEsol shows no level of the defect's own for more electrons, so such a state isn't ruled out."]}, "run_times": {"this_property": ["Our DFT code, r²SCAN single point, 2 runs (8 atoms): 6 s (75 k-points) and 8 s (200 k-points) on 4 vCPUs (AMD EPYC).", "Our DFT code, r²SCAN single point with band energies, 3 runs (8 atoms): from 6 s (75 k-points, bands at 3 k-points) to 10 s (5×5×5 k-mesh, bands at 4 k-points) on 4 vCPUs (AMD EPYC), summing to 26 s.", "Our DFT code, HSE06 single point (8 atoms, 75 k-points): 26 s on 16 vCPUs (AMD EPYC).", "Our DFT code, r²SCAN DFPT Γ-point phonons, permittivity and Born charges with their ground state (8 atoms, 147 k-points, further k-points of its own for the field's response): 54 s on 16 vCPUs (AMD EPYC).", "pydefect, finite-size charge corrections, 8 runs: 2 to 3 s each on 4 vCPUs, summing to 18 s.", "Its runs, timed or not, include those on the perfect crystal, and the semilocal search for the defect's structures."]}}